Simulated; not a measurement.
{"formula": "PdC10N2H10I2", "space_group": "C2/m", "property": "band gap", "method": {"name": "HSE06, without phonons or spin–orbit coupling, but for the values that name the coupling", "program": "dft", "known_error": ""}, "notes": ["HSE06's band edges were sought on its k-mesh, at points where the ground state's bands lie at or near their edges, and where its own levels pointed to a narrower gap. So a place that symmetry doesn't fix is usually taken from those bands, and is only rough.", "The change that spin–orbit coupling makes to the gap is from HSE06 made self-consistent with it.", "Coordinates of k are in the reciprocal axes of the conventional cell."], "caution": "The crystal's structure or ground state is in some doubt; see the notes after the results.", "values": {"band_gap_eV": 2.85, "gap_type": "indirect", "valence_top_at": "near k = (0.27, 1, 0.48)", "conduction_bottom_at": "Γ", "least_direct_gap_eV": 2.98, "least_direct_gap_at": "near k = (0.54, 0.04, 0.46)", "band_gap_with_spin_orbit_eV": 2.72, "least_direct_gap_with_spin_orbit_eV": 2.81}, "structure": {"cell": {"a": 7.611, "b": 15.224, "c": 5.498, "beta": 93.88}, "sites": [["N", "4g", 0, 0.1328, 0], ["H", "4g", 0, 0.386, 0], ["H", "8j", 0.1164, 0.1375, 0.6724], ["H", "8j", 0.1235, 0.3022, 0.6609], ["Pd", "2a", 0, 0, 0], ["C", "4g", 0, 0.3147, 0], ["C", "8j", 0.0648, 0.1772, 0.8152], ["C", "8j", 0.0673, 0.2681, 0.8102], ["I", "4i", 0.259, 0, 0.3455]], "relaxed_in": "r²SCAN+rVV10", "starting_structure": "a measured one from the Crystallography Open Database"}, "ground_state": {"method": "r²SCAN+rVV10", "program": "dft", "energy_above_hull_meV_per_atom": 212, "band_gap_eV": 1.92, "band_gap_with_spin_orbit_eV": 1.83, "magnetic_order": "none"}, "notes_on_the_results": {"notes": ["The remaining notes are on the crystal's structure and ground state.", "Its volume ends 7% smaller and its cell's a ends 13% shorter than in the measured structure from which it began. The calculation leaves out thermal and zero-point expansion."]}, "run_times": {"this_property": ["HSE06 single point with band energies, 2 runs (25 atoms): 15 s (12 k-points, bands at 3 k-points) and 24 s (36 k-points, bands at 7 k-points) on 16 vCPUs (AMD EPYC).", "HSE06+SOC single point with band energies (25 atoms, 12 k-points, bands at 3 k-points): 80 s on 16 vCPUs (AMD EPYC).", "Together these used 32 vCPU-minutes."]}}